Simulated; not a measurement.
{"formula": "Cs2SnAs", "space_group": "Pbcm", "property": "orbital make-up of the electronic states", "method": {"name": "r²SCAN+rVV10, with Löwdin's projections of the states", "program": "our DFT code", "known_error": "In our tests on 61 crystals, our DFT code and VASP agreed within 0.05 eV on a centre and 1 point on a share nine times in ten, but another choice of orbitals often changes a share by 10 to 60% of itself, and typically moves a centre by 0.1 eV, or by 0.3 for an early metal's d and 0.7 for a metal's p."}, "notes": ["Our DFT code projects the states on free atoms' orbitals, made orthogonal by Löwdin's method, and our own script averages over energy, so counts and shares are approximate.", "A shell's centre is the mean energy of the middle 80% of its filled states, over all its element's atoms, and its marks are the means around their 10% and 90% points. Its count includes its share of the bonds, so a formally empty shell has one too.", "Energies are from the Fermi level, and states are counted down to −17 eV. A shell may have gaps between its marks, so its centre is a mean and needn't be a level. Weight in a distant band can pull a mark far out, and the centre too.", "Densities of states are of both spins, and are converged to about 5%, except beside narrow peaks and in dips. Those at the Fermi level are averaged over about 0.1 eV, so beside a steep edge they take in its tail.", "The empty d shell of Cs isn't projected on, though those of Ca, Sr and Ba are. So the other atoms' figures take in part of that weight, and can read up to about a fifth higher than they would beside one of those three.", "The rest of the states lies in shells that aren't named, such as most elements' outer s, or in no orbital, as between the atoms. Most metals' empty p shells aren't projected on, so their neighbours' counts and shares take in part of that weight.", "These states are calculated without spin–orbit coupling, which would split Cs 5p and Sn 5p."], "caution": "The crystal's structure or ground state is in some doubt; see the notes after the results.", "values": {"filled_shells": {"Cs 5p": {"electrons_per_atom": 5.9, "centre_eV": -10.61, "lower_mark_eV": -11.3, "upper_mark_eV": -10.1}, "Sn 5s": {"electrons_per_atom": 1.6, "centre_eV": -7.04, "lower_mark_eV": -10.9, "upper_mark_eV": -2.9}, "Sn 5p": {"electrons_per_atom": 2.7, "centre_eV": null, "lower_mark_eV": null, "upper_mark_eV": -1.0}, "As 4s": {"electrons_per_atom": 1.7, "centre_eV": -10.64, "lower_mark_eV": -12.0, "upper_mark_eV": -7.1}, "As 4p": {"electrons_per_atom": 4.2, "centre_eV": -2.4, "lower_mark_eV": -5.5, "upper_mark_eV": -1.3}}, "states_at_the_fermi_level_per_eV_per_atom": 0.11, "mean_states_per_eV_per_atom_in_ranges_from_the_fermi_level": {"−1.5 to 0 eV": 0.21, "−0.3 to 0 eV": 0.11, "0 to 0.3 eV": 0.15, "0 to 1.5 eV": 0.5}, "shares_at_the_fermi_level_percent": {"Sn 5p": 49, "As 4p": 17, "Sn 5s": 6, "the rest": 27}, "states_at_the_fermi_level_per_eV_per_atom_of_its_element": {"Sn 5s": 0.029, "Sn 5p": 0.22, "As 4s": 0.001, "As 4p": 0.079}}, "structure": {"cell": {"a": 7.077, "b": 13.454, "c": 6.362}, "sites": [["Cs", "4d", 0.1063, 0.1547, 0.25], ["Cs", "4d", 0.3285, 0.4794, 0.25], ["Sn", "4c", 0.6075, 0.25, 0], ["As", "4d", 0.1809, 0.8754, 0.25]], "relaxed_in": "r²SCAN+rVV10", "starting_structure": "a calculated one, made by putting other elements into a structure from the Materials Project or the Crystallography Open Database and relaxing it with the learned potential PET-OMat"}, "ground_state": {"method": "r²SCAN+rVV10", "program": "our DFT code", "energy_above_hull_meV_per_atom": 0, "magnetic_order": "none"}, "notes_on_the_results": {"notes": ["Part of Sn 5p lies far down, among the s bands, which pull its lower mark down to −9.3 eV, and can pull its centre too, which comes out at −2.93 eV, so neither is given as a value.", "Within 1.5 eV of the Fermi level the density of states, per eV and atom and averaged over about 0.1 eV, is highest (0.96) at the lower end of that range. Within 1.5 eV of the Fermi level it is lowest (0.068) at −0.05 eV.", "The remaining notes are on the crystal's structure and ground state.", "The ground state's bands, in r²SCAN+rVV10, touch or overlap only slightly, and that functional can close a real gap."]}, "run_times": {"this_property": ["Our DFT code, r²SCAN+rVV10 single point with density of states (16 atoms, 90 k-points, 550-point k-mesh for the density of states): 34 s on 16 vCPUs (AMD EPYC)."]}}